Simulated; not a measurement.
{"formula": "Y5NiZn4", "space_group": "P4/mmm", "property": "Bader charges", "method": {"name": "r²SCAN, with Bader's analysis of the density", "program": "our DFT code", "known_error": "In our tests on over 100 crystals, our DFT code's and VASP's mean charges of an element differed by 0.01 e in the median, and by about 0.3 e at most, in perchlorates, where our DFT code's match a calculation with all the electrons."}, "notes": ["Sites are numbered by element in the order of the structure's list, and are given only where an element's atoms differ by 0.05 e or more.", "A Bader charge is not an oxidation state: in a salt it's usually smaller, and in an alloy it also counts how the atoms share the space.", "Our own script averages the atoms' charges, and gives any maximum of the density on a bond between two like atoms of a non-metal or metalloid to those atoms.", "Electrons between the atoms, as in an electride, count as an atom's unless the density has a maximum there."], "structure": {"cell": {"a": 3.515, "c": 17.71}, "sites": [["Y", "1a", 0, 0, 0], ["Y", "2g", 0, 0, 0.2041], ["Y", "2g", 0, 0, 0.4085], ["Ni", "1d", 0.5, 0.5, 0.5], ["Zn", "2h", 0.5, 0.5, 0.1024], ["Zn", "2h", 0.5, 0.5, 0.3047]], "relaxed_in": "r²SCAN", "starting_structure": "a calculated one from the Alexandria database"}, "values": {"mean_charges_e": {"Y": 1.48, "Ni": -1.67, "Zn": -1.43}, "charges_of_unlike_sites_e": {"Zn1": -1.47, "Zn2": -1.4}, "mean_basin_volumes_Å3": {"Y": 17.2, "Ni": 25.1, "Zn": 27.0}}, "ground_state": {"method": "r²SCAN", "program": "our DFT code", "energy_above_hull_meV_per_atom": 13, "magnetic_order": "none"}, "run_times": {"this_property": ["Our DFT code, r²SCAN single point with Bader charges (10 atoms, 392 k-points): 39 s on 4 vCPUs (AMD EPYC)."]}}